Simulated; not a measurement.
{"series": "6.63 guests per nm² at the asymmetric 60° boundary (-9 3 4)/(-5 -1 20) of MoSi2 (C11b)", "what_changes": "the guest", "about": "These values are gathered from the members' own records, and the series may have further members that aren't given here. A pair of members is compared in the methods that have both. The methods disagree on it if two put it in opposite orders, each by more than any stated margin, and it's otherwise too close to tell if one is within that margin. Signs are counted likewise. A percentage is null where the mean size is within the margin. Agreement between methods doesn't show that they're right.", "quantities": [{"quantity": "the added specific resistance at 300 K, in fΩ m²", "methods_and_checks": ["Plane-wave DFT, of one flat boundary in a small repeat, which r²SCAN relaxed from learned potentials' proposals. Clean, it has about 21 fΩ m² in r²SCAN. A resistance is from the Landauer transmission, and leaves out the perfect crystals' ballistic one. We found no usable measurement of what a known amount of an impurity adds to a boundary's resistance. On elemental metals' clean boundaries this method missed its lab check, as in earlier studies, since real polycrystals resisted up to several times as much. These energies haven't been compared with measurements."], "members": [{"member": "Mo in place of Si", "note": "The added resistance includes any change of the host's own form, which wasn't told apart from the guests' effect. This crystal has few states at its Fermi level, so a defect's energy settles slowly with the cell. Neither the bulk's cell nor the boundary's is shown to be large enough for the segregation energy. Fewer than two of the independent searches ended on a form that r²SCAN puts within 0.03 J/m² of this one, so a lower one may well exist. This conductor has so few channels that over a quarter find none across the boundary at the same wavevector of this repeat. A boundary with no short repeat may resist quite differently. In r²SCAN, PBEsol and LAK: a crystal has few channels. In LAK: the sum over k-points may be over 5% off.", "r²SCAN": 16.1, "PBEsol": 11.4, "LAK": 22.5}, {"member": "Si in place of Mo", "note": "The added resistance includes any change of the host's own form, which wasn't told apart from the guests' effect. This crystal has few states at its Fermi level, so a defect's energy settles slowly with the cell. Neither the bulk's cell nor the boundary's is shown to be large enough for the segregation energy. Fewer than two of the independent searches ended on a form that r²SCAN puts within 0.03 J/m² of this one, so a lower one may well exist. This conductor has so few channels that over a quarter find none across the boundary at the same wavevector of this repeat. A boundary with no short repeat may resist quite differently. In r²SCAN, PBEsol and LAK: a crystal has few channels. Of the clean boundary. In LAK: the sum over k-points may be over 5% off.", "r²SCAN": 9.3, "PBEsol": 6.2, "LAK": 12.3}], "agreement": {"margin": 0.4, "all methods": {"on_each_member's_sign": {"agree": 2, "disagree": 0}, "on_each_pair's_order": {"agree": 1, "disagree": 0}}, "PBEsol against r²SCAN": {"on_each_member's_sign": {"agree": 2, "disagree": 0}, "on_each_pair's_order": {"agree": 1, "disagree": 0}, "mean_difference": -3.9, "mean_absolute_difference_as_percent_of_the_mean_size": 30.7, "mean_absolute_difference_in_changes_between_members_as_percent_of_their_mean_size": 23.5}, "LAK against r²SCAN": {"on_each_member's_sign": {"agree": 2, "disagree": 0}, "on_each_pair's_order": {"agree": 1, "disagree": 0}, "mean_difference": 4.7, "mean_absolute_difference_as_percent_of_the_mean_size": 37.0, "mean_absolute_difference_in_changes_between_members_as_percent_of_their_mean_size": 50.0}}}, {"quantity": "the segregation energy from the bulk, in eV for each guest, which favours the boundary if negative", "methods_and_checks": ["Plane-wave DFT, of one flat boundary in a small repeat, which r²SCAN relaxed from learned potentials' proposals. Clean, it has about 21 fΩ m² in r²SCAN. A resistance is from the Landauer transmission, and leaves out the perfect crystals' ballistic one. We found no usable measurement of what a known amount of an impurity adds to a boundary's resistance. On elemental metals' clean boundaries this method missed its lab check, as in earlier studies, since real polycrystals resisted up to several times as much. These energies haven't been compared with measurements."], "members": [{"member": "Mo in place of Si", "note": "The added resistance includes any change of the host's own form, which wasn't told apart from the guests' effect. This crystal has few states at its Fermi level, so a defect's energy settles slowly with the cell. Neither the bulk's cell nor the boundary's is shown to be large enough for the segregation energy. Fewer than two of the independent searches ended on a form that r²SCAN puts within 0.03 J/m² of this one, so a lower one may well exist. This conductor has so few channels that over a quarter find none across the boundary at the same wavevector of this repeat. A boundary with no short repeat may resist quite differently. In r²SCAN, PBEsol and LAK: a crystal has few channels. In LAK: the sum over k-points may be over 5% off.", "r²SCAN": -3.36, "PBEsol": -3.19, "RPBE": -3.09}, {"member": "Si in place of Mo", "note": "The added resistance includes any change of the host's own form, which wasn't told apart from the guests' effect. This crystal has few states at its Fermi level, so a defect's energy settles slowly with the cell. Neither the bulk's cell nor the boundary's is shown to be large enough for the segregation energy. Fewer than two of the independent searches ended on a form that r²SCAN puts within 0.03 J/m² of this one, so a lower one may well exist. This conductor has so few channels that over a quarter find none across the boundary at the same wavevector of this repeat. A boundary with no short repeat may resist quite differently. In r²SCAN, PBEsol and LAK: a crystal has few channels. Of the clean boundary. In LAK: the sum over k-points may be over 5% off.", "r²SCAN": -3.07, "PBEsol": -2.46, "RPBE": -2.65}], "agreement": {"margin": 0.1, "all methods": {"on_each_member's_sign": {"agree": 2, "disagree": 0}, "on_each_pair's_order": {"agree": 1, "disagree": 0}}, "PBEsol against r²SCAN": {"on_each_member's_sign": {"agree": 2, "disagree": 0}, "on_each_pair's_order": {"agree": 1, "disagree": 0}, "mean_difference": 0.39, "mean_absolute_difference_as_percent_of_the_mean_size": 12.1, "mean_absolute_difference_in_changes_between_members_as_percent_of_their_mean_size": 151.7}, "RPBE against r²SCAN": {"on_each_member's_sign": {"agree": 2, "disagree": 0}, "on_each_pair's_order": {"agree": 1, "disagree": 0}, "mean_difference": 0.345, "mean_absolute_difference_as_percent_of_the_mean_size": 10.7, "mean_absolute_difference_in_changes_between_members_as_percent_of_their_mean_size": 51.7}}}]}